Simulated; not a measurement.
{"formula": "Sm4GaSbS9", "space_group": "Aea2", "property": "the band gap in the modified Becke–Johnson potential, a semilocal stand-in for a hybrid", "method": {"name": "the mBJ potential, starting from the crystal as relaxed in r²SCAN", "program": "VASP 6.6.1", "run_in": "mBJ", "in_general": "Tran and Blaha's potential (2009) is made for gaps. It is self-consistent on the ground state's structure and magnetic order, without spin–orbit coupling. In our tests against measured gaps, it erred by 0.2 eV without bias for 29 common s–p semiconductors, where r²SCAN was 0.55 too low. mBJ averaged 0.7 too low for wide-gap insulators, 0.4 for empty d shells and 1.3 for copper(I). Open d shells can be far off. VASP gives the potential and its levels, and our own scripts find the band edges.", "caveats": ["The authors of mBJ fitted its two parameters to the measured band gaps of 23 solids, and this crystal may have been among them.", "Our PAW files hold the 4f electrons of Sm in the core, as those of a trivalent ion, so its 4f moments and levels are left out unless a method treats that shell by name."]}, "values": {"band_gap_in_mBJ_in_eV": 2.89, "excess_of_the_least_direct_gap_over_the_band_gap_in_mBJ_in_eV": 0.03}, "structure": {"cell": {"a": 13.695, "b": 14.084, "c": 14.335}, "sites": [["Sm", "8b", 0.1, 0.1726, 0], ["Sm", "8b", 0.1042, 0.1105, 0.45], ["Sm", "8b", 0.1836, 0.1663, 0.7178], ["Sm", "8b", 0.1864, 0.391, 0.4904], ["Ga", "8b", 0.0917, 0.3956, 0.2271], ["Sb", "8b", 0.1137, 0.4218, 0.7636], ["S", "4a", 0, 0, 0.0067], ["S", "4a", 0, 0, 0.6375], ["S", "8b", 0.0081, 0.1922, 0.8203], ["S", "8b", 0.0692, 0.2533, 0.5752], ["S", "8b", 0.0806, 0.0927, 0.2533], ["S", "8b", 0.1001, 0.4094, 0.9342], ["S", "8b", 0.1883, 0.303, 0.1328], ["S", "8b", 0.1986, 0.4863, 0.3133], ["S", "8b", 0.2454, 0.2332, 0.3853], ["S", "8b", 0.2473, 0.0581, 0.0702]], "relaxed_in": "r²SCAN", "starting_structure": "a measured one from the Crystallography Open Database"}, "notes_on_the_results": {"notes": ["Band gap in mBJ, by VASP, on the structure that r²SCAN gave: 2.89 eV, indirect, from a point near k = (0.33, 0, 0) to Γ. At their nearest, the two edges' k-points lie 0.15 Å⁻¹ apart. The least direct gap is 2.92 eV, at a point near k = (0.25, 0, 0.11). Here k is in the reciprocal axes of the conventional cell.", "The potential's strength c, which follows from the cell's mean of |∇ρ|/ρ, is 1.24. Becke and Johnson's own potential has c = 1.", "Band gap in r²SCAN itself, by our DFT code in the ground state: 2.57 eV, indirect, from a point near k = (0.33, 0, 0) to the zone-boundary point k = (0, 0, 1)."]}, "run_times": {"this_calculation": ["VASP, mBJ ground state and band-edge search (60 atoms, 8 k-points): 97 min on 16 vCPUs (AMD EPYC)."]}}